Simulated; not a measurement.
{"subject": "A step of wet etching: the Si–O bond of Si(NH₂)₂(OH)–OSiH₃, attacked in water by HF with H₃O⁺, with 3 further water molecules", "context": "The cluster is a free molecule that stands for one site of silicon oxynitride, with no lattice to hold it. The etchant is met in acidified HF. Clusters and etchants are crossed systematically, so this needn't be a workable etch, and one step's rate isn't a film's etch rate.", "cluster_smiles": "N[Si:1](N)(O)[O:2][SiH3]", "etchant_smiles": "[FH:3].[OH3+]", "numbered_atoms": "1 is the centre, 2 leaves it, and 3 or an atom like it attacks. Protons on N, O, S and halogens are free to move, so the names are of the starting forms.", "total_charge": 1, "method": {"search": "A learned potential (OrbMol-v2), with a correction for the solvent that we fitted to DFT, searched at random for the complexes, intermediates and saddles, with protons passing directly or by way of the other molecules. It kept only paths on which the named etchant breaks the named bond, though a water may bind the centre too, and which leave the cluster's other bonds whole. So an attack by another of the molecules, on another bond or on a capping group may be faster. Most of that search ran on a quicker network that we taught to copy the potential, which then refined the lowest. All structures are closed shells, so no path by way of radicals, or of the solid's own electrons and holes, was searched.", "structures_and_vibrations": "B3LYP-D4 in PySCF, in a C-PCM continuum of water with SMD's radii (but at least 2 Å for metals), then converged the lowest candidates, followed each saddle downhill to both its ends by relaxations in short steps, and gave the vibrations, by differences of its forces. Its basis is def2-SVP on H to F, and def2-TZVP on heavier atoms without the main groups' f functions, with diffuse functions on N, chalcogens and halogens. Every structure, vibration and energy here is from DFT or beyond. ", "energies": "Final energies are single points by PySCF, in the def2-TZVPD basis with density fitting, in SMD's continuum of water at 25 °C, with SMD18's radii for Br and I and at least 2 Å for each metal. Elements past Kr have def2's scalar-relativistic core potentials, and there is no other relativity, no spin–orbit coupling and no counterpoise correction. The second continuum is C-PCM, with 1.2 times the van der Waals radii (1.32 Å for H, and at least 2.4 Å for metals) and no surface tensions. The values in a vacuum are on the same structures. There most ions with two or more negative charges don't bind their last electrons, which only the basis holds in. CCSD(T) is a composite estimate of its basis limit in a vacuum, with ωB97M-V's solvation energy added: Hartree–Fock in quadruple zeta, MP2's correlation extrapolated from triple and quadruple zeta (both by PySCF), and Psi4's DLPNO-CCSD(T) less its local MP2 in triple zeta, with its normal cut-offs, but for a tight one on pairs and looser ones on triples. The bases are jun-cc-pV(n+d)Z for H, B to F and Al to Cl, cc-pwCVnZ for the d block, and aug-cc-pwCVnZ less its highest diffuse shell for the heavier p block, with core potentials from Cu on. The d block's outer cores and the heavier p block's d shells are correlated, and other cores are frozen. On 14 small reactions of ours, the local approximation was 0.014 eV (0.6% of their mean size) from canonical CCSD(T) on average, and at most 0.04 eV (3%), and bound every complex a little too weakly.", "charges_and_bond_orders": "Charges, Wiberg's bond orders (both in intrinsic atomic orbitals) and frontier levels are ωB97M-V's in SMD. Atoms are numbered by their lines in that point's own structure, and angles are in degrees.", "free_energies": "A free energy adds to each method's energy the zero-point and thermal terms of a rigid rotor and harmonic oscillator, with Grimme's free-rotor entropy for soft modes, at 1 mol/L. Each state is the lowest arrangement that was found for it, with no symmetry number or entropy of conformers, so values are for one bond. Changes of conformer and of hydrogen bonds, the moves of protons away from an intermediate's centre or within the reactants' and products' complexes, and a metal's uptake of water are all taken to be fast.", "barriers_and_rates": "The barrier is the largest rise in free energy along the path, from the separate reactants, their complex, or any intermediate that is reached before that rise's top. B3LYP-D4, with estimated thermal terms, judges which minima off the path are so reached. But where such a minimum seemed deep enough to raise the barrier, and its way in lay within about 30 kJ/mol of that top, ωB97M-V at 25 °C settles it for all methods. Every method's barrier is along the path that is lowest by ωB97M-V, which needn't be its own lowest. Rates are Eyring's, with no tunnelling or recrossing. The continuum is that of pure water at 25 °C at every temperature, which is a rough stand-in for a hot or concentrated bath, and its own entropy is counted in the energy. Bringing molecules together costs a gas's entropy here, so a barrier from the separate reactants probably grows too fast with temperature, by roughly 15 kJ/mol in 100 K, and these rates give no reliable activation energy."}, "known_errors": "These calculations missed their check against measurements, in every method. On 31 measured rates of molecules in water, ωB97M-V's barriers are 13 kJ/mol (17%) off on average, which is over a hundredfold in rate. It orders 49 of 53 clearly different pairs of molecules' rates rightly, but its differences are about as far off as the measured ones are large. Against 19 etch rates of Si, Ge and their compounds, each taken as one site's barrier, it's 27 kJ/mol (30%) off, and orders only 16 of 21 clear pairs rightly, so it doesn't predict selectivities. Its 22 activation energies are 30 kJ/mol (51%) too low on average. No molecule tested an oxidation, fluoride's attack on Si, or any bond of Si or Ge but Si–O, and nothing tested HfO₂, ZrO₂, a low-k film or any III–V compound but AlN. For Si–O bonds, ωB97M-V's barriers are 13 kJ/mol (19%) too high on average for four methylsiloxanes with H₃O⁺ and OH⁻, but 30 (30%) too low against six etch rates of silica. In our own tests, three new searches in place of the one, with an earlier and less thorough way of following them up, moved 102 barriers by 4 kJ/mol (6%) on average, 13 of them by over 10, and by at most 26. Converging and vibrating the structures again in a triple-zeta basis on every atom moved 21 smaller cases' barriers by 1.2 kJ/mol (1.4%) on average, and by at most 4. The forces leave out the grid's response. Adding it, on a finer grid, moved 34 structures' free energies by 0.3 kJ/mol on average (0.4% of a typical barrier), and by at most 3.", "separate_reactants": {"about": "The zero of every level is the cluster alone at 1 mol/L, and the etchant together with its waters at 1 mol/L, each in the continuum. That leaves out the coming together of HF and H₃O⁺ from a dilute bath, whose free energy is +21 kJ/mol by ωB97M-V at 1 mol/L, from three waters round each.", "cluster": {"centre": "Si2", "centre's_charge": 1.85, "centre's_neighbours": [{"atoms": "Si2–O5", "group": "O(Si), which leaves", "length_ang": 1.643, "bond_order": 0.69, "charge": -1.02, "hydrogen_bonds_accepted": 0}, {"atoms": "Si2–N1", "group": "NH₂", "length_ang": 1.702, "bond_order": 0.82, "charge": -1.06, "hydrogen_bonds_accepted": 0, "angle_from_the_leaving_atom": 107}, {"atoms": "Si2–N3", "group": "NH₂", "length_ang": 1.7, "bond_order": 0.83, "charge": -1.06, "hydrogen_bonds_accepted": 0, "angle_from_the_leaving_atom": 117}, {"atoms": "Si2–O4", "group": "OH", "length_ang": 1.658, "bond_order": 0.72, "charge": -0.92, "hydrogen_bonds_accepted": 0, "angle_from_the_leaving_atom": 101}], "highest_filled_eV": -9.888, "lowest_empty_eV": 0.752}, "etchant_with_its_waters": {"molecules": "HF + H₃O⁺ + 3 H₂O", "highest_filled_eV": -12.274, "imaginary_modes_counted_as_real_per_cm": ["30i"]}}, "mechanism": "associative: the centre takes a new group, and the bond breaks afterwards", "lowest_path_found": [{"point": "the reactants' complex", "molecules": "Si₂H₉N₂O₂⁺ + HF + 4 H₂O", "free_energy_at_25_C_kJ_per_mol": {"ωB97M-V": -20.4, "PBE0-D3(BJ)": -29.0, "r²SCAN-D4": -25.8, "LC-ωPBE-D3(BJ)": -22.4, "ωB97M-V in C-PCM": -31.8}, "energy_without_thermal_terms_by_ωB97M-V_kJ_per_mol": -89.8, "centre": "Si2", "centre's_charge": 1.91, "centre's_neighbours": [{"atoms": "Si2–O5", "group": "O(Si), which leaves", "length_ang": 1.605, "bond_order": 0.77, "charge": -1.01, "hydrogen_bonds_accepted": 0}, {"atoms": "Si2–N1", "group": "NH₂", "length_ang": 1.706, "bond_order": 0.8, "charge": -1.03, "hydrogen_bonds_accepted": 1, "angle_from_the_leaving_atom": 117}, {"atoms": "Si2–N3", "group": "NH₃", "length_ang": 1.827, "bond_order": 0.56, "charge": -0.81, "hydrogen_bonds_accepted": 0, "angle_from_the_leaving_atom": 103}, {"atoms": "Si2–O4", "group": "OH", "length_ang": 1.607, "bond_order": 0.84, "charge": -0.92, "hydrogen_bonds_accepted": 0, "angle_from_the_leaving_atom": 110}], "imaginary_modes_counted_as_real_per_cm": ["21i"]}, {"point": "saddle 1", "what": "Between the two ends of its descents, Si2–F7 forms, H20 moves from F7 to O10 and H26 moves from O10 to O9.", "unstable_mode_per_cm": "233i", "that_mode_mostly_changes": ["F7–H20", "Si2–F7", "O10–H20"], "free_energy_at_25_C_kJ_per_mol": {"ωB97M-V": -11.8, "PBE0-D3(BJ)": -9.0, "r²SCAN-D4": -13.8, "LC-ωPBE-D3(BJ)": -7.5, "ωB97M-V in C-PCM": -16.9}, "energy_without_thermal_terms_by_ωB97M-V_kJ_per_mol": -88.3, "centre": "Si2", "centre's_charge": 1.86, "centre's_neighbours": [{"atoms": "Si2–O5", "group": "O(Si), which leaves", "length_ang": 1.623, "bond_order": 0.74, "charge": -1.01, "hydrogen_bonds_accepted": 0}, {"atoms": "Si2–N1", "group": "NH₃", "length_ang": 1.867, "bond_order": 0.52, "charge": -0.79, "hydrogen_bonds_accepted": 0, "angle_from_the_leaving_atom": 96}, {"atoms": "Si2–N3", "group": "NH₂", "length_ang": 1.716, "bond_order": 0.8, "charge": -1.02, "hydrogen_bonds_accepted": 1, "angle_from_the_leaving_atom": 122}, {"atoms": "Si2–O4", "group": "OH", "length_ang": 1.626, "bond_order": 0.79, "charge": -0.92, "hydrogen_bonds_accepted": 0, "angle_from_the_leaving_atom": 114}, {"atoms": "Si2–F7", "group": "F", "length_ang": 2.261, "bond_order": 0.18, "charge": -0.57, "hydrogen_bonds_accepted": 1, "angle_from_the_leaving_atom": 82}], "other_changing_bonds": [{"atoms": "F7–H20", "length_ang": 1.157, "bond_order": 0.39}, {"atoms": "O10–H20", "length_ang": 1.19, "bond_order": 0.43}]}, {"point": "intermediate 1", "what": "an adduct", "molecules": "Si₂H₉N₂O₂F + H₃O⁺ + 3 H₂O", "free_energy_at_25_C_kJ_per_mol": {"ωB97M-V": -65.5, "PBE0-D3(BJ)": -64.6, "r²SCAN-D4": -71.4, "LC-ωPBE-D3(BJ)": -63.1, "ωB97M-V in C-PCM": -70.2}, "energy_without_thermal_terms_by_ωB97M-V_kJ_per_mol": -148.5, "centre": "Si2", "centre's_charge": 1.87, "centre's_neighbours": [{"atoms": "Si2–O5", "group": "O(Si), which leaves", "length_ang": 1.655, "bond_order": 0.7, "charge": -1.02, "hydrogen_bonds_accepted": 0}, {"atoms": "Si2–N1", "group": "NH₂", "length_ang": 1.764, "bond_order": 0.69, "charge": -0.97, "hydrogen_bonds_accepted": 1, "angle_from_the_leaving_atom": 122}, {"atoms": "Si2–N3", "group": "NH₃", "length_ang": 1.97, "bond_order": 0.43, "charge": -0.77, "hydrogen_bonds_accepted": 0, "angle_from_the_leaving_atom": 87}, {"atoms": "Si2–O4", "group": "OH", "length_ang": 1.67, "bond_order": 0.71, "charge": -0.89, "hydrogen_bonds_accepted": 1, "angle_from_the_leaving_atom": 120}, {"atoms": "Si2–F7", "group": "F", "length_ang": 1.715, "bond_order": 0.5, "charge": -0.62, "hydrogen_bonds_accepted": 0, "angle_from_the_leaving_atom": 93}], "imaginary_modes_counted_as_real_per_cm": ["18i"]}, {"point": "saddle 2", "what": "Between the two ends of its descents, H22 moves from O8 to N3 and H24 moves from O9 to O8.", "unstable_mode_per_cm": "436i", "that_mode_mostly_changes": ["O9–H24", "O8–H24"], "free_energy_at_25_C_kJ_per_mol": {"ωB97M-V": -60.8, "PBE0-D3(BJ)": -60.6, "r²SCAN-D4": -68.6, "LC-ωPBE-D3(BJ)": -59.5, "ωB97M-V in C-PCM": -63.9}, "energy_without_thermal_terms_by_ωB97M-V_kJ_per_mol": -137.5, "centre": "Si2", "centre's_charge": 1.86, "centre's_neighbours": [{"atoms": "Si2–O5", "group": "O(Si), which leaves", "length_ang": 1.659, "bond_order": 0.69, "charge": -1.02, "hydrogen_bonds_accepted": 0}, {"atoms": "Si2–N1", "group": "NH₃", "length_ang": 1.969, "bond_order": 0.42, "charge": -0.77, "hydrogen_bonds_accepted": 0, "angle_from_the_leaving_atom": 88}, {"atoms": "Si2–N3", "group": "NH₂", "length_ang": 1.758, "bond_order": 0.71, "charge": -0.98, "hydrogen_bonds_accepted": 1, "angle_from_the_leaving_atom": 121}, {"atoms": "Si2–O4", "group": "OH", "length_ang": 1.654, "bond_order": 0.75, "charge": -0.93, "hydrogen_bonds_accepted": 0, "angle_from_the_leaving_atom": 120}, {"atoms": "Si2–F7", "group": "F", "length_ang": 1.735, "bond_order": 0.47, "charge": -0.61, "hydrogen_bonds_accepted": 1, "angle_from_the_leaving_atom": 92}], "other_changing_bonds": [{"atoms": "N3–H22", "length_ang": 1.59, "bond_order": 0.21}, {"atoms": "O8–H22", "length_ang": 1.05, "bond_order": 0.62}, {"atoms": "O8–H24", "length_ang": 1.158, "bond_order": 0.47}, {"atoms": "O9–H24", "length_ang": 1.268, "bond_order": 0.37}]}, {"point": "intermediate 2", "what": "an adduct", "molecules": "Si₂H₁₀N₂O₂F⁺ + 4 H₂O", "free_energy_at_25_C_kJ_per_mol": {"ωB97M-V": -108.2, "PBE0-D3(BJ)": -103.6, "r²SCAN-D4": -107.1, "LC-ωPBE-D3(BJ)": -106.8, "ωB97M-V in C-PCM": -119.9}, "energy_without_thermal_terms_by_ωB97M-V_kJ_per_mol": -191.6, "centre": "Si2", "centre's_charge": 1.91, "centre's_neighbours": [{"atoms": "Si2–O5", "group": "O(Si), which leaves", "length_ang": 1.625, "bond_order": 0.71, "charge": -1.02, "hydrogen_bonds_accepted": 0}, {"atoms": "Si2–N1", "group": "NH₃", "length_ang": 1.926, "bond_order": 0.48, "charge": -0.77, "hydrogen_bonds_accepted": 0, "angle_from_the_leaving_atom": 92}, {"atoms": "Si2–N3", "group": "NH₃", "length_ang": 1.933, "bond_order": 0.46, "charge": -0.76, "hydrogen_bonds_accepted": 0, "angle_from_the_leaving_atom": 90}, {"atoms": "Si2–O4", "group": "OH", "length_ang": 1.642, "bond_order": 0.75, "charge": -0.91, "hydrogen_bonds_accepted": 1, "angle_from_the_leaving_atom": 122}, {"atoms": "Si2–F7", "group": "F", "length_ang": 1.635, "bond_order": 0.59, "charge": -0.6, "hydrogen_bonds_accepted": 0, "angle_from_the_leaving_atom": 118}], "imaginary_modes_counted_as_real_per_cm": ["7i"]}, {"point": "saddle 3", "what": "Between the two ends of its descents, Si2–O10 forms.", "unstable_mode_per_cm": "74i", "that_mode_mostly_changes": ["Si2–O10"], "free_energy_at_25_C_kJ_per_mol": {"ωB97M-V": -87.9, "PBE0-D3(BJ)": -74.4, "r²SCAN-D4": -81.4, "LC-ωPBE-D3(BJ)": -81.0, "ωB97M-V in C-PCM": -94.9}, "energy_without_thermal_terms_by_ωB97M-V_kJ_per_mol": -170.2, "centre": "Si2", "centre's_charge": 1.88, "centre's_neighbours": [{"atoms": "Si2–O5", "group": "O(Si), which leaves", "length_ang": 1.653, "bond_order": 0.67, "charge": -1.03, "hydrogen_bonds_accepted": 0}, {"atoms": "Si2–N1", "group": "NH₃", "length_ang": 1.917, "bond_order": 0.49, "charge": -0.76, "hydrogen_bonds_accepted": 0, "angle_from_the_leaving_atom": 96}, {"atoms": "Si2–N3", "group": "NH₃", "length_ang": 1.916, "bond_order": 0.48, "charge": -0.76, "hydrogen_bonds_accepted": 0, "angle_from_the_leaving_atom": 97}, {"atoms": "Si2–O4", "group": "OH", "length_ang": 1.654, "bond_order": 0.74, "charge": -0.93, "hydrogen_bonds_accepted": 0, "angle_from_the_leaving_atom": 107}, {"atoms": "Si2–F7", "group": "F", "length_ang": 1.665, "bond_order": 0.55, "charge": -0.61, "hydrogen_bonds_accepted": 0, "angle_from_the_leaving_atom": 103}, {"atoms": "Si2–O10", "group": "OH₂", "length_ang": 2.673, "bond_order": 0.1, "charge": -0.79, "hydrogen_bonds_accepted": 0, "angle_from_the_leaving_atom": 175}]}, {"point": "intermediate 3", "what": "an adduct", "molecules": "Si₂H₁₂N₂O₃F⁺ + 3 H₂O", "free_energy_at_25_C_kJ_per_mol": {"ωB97M-V": -110.9, "PBE0-D3(BJ)": -101.1, "r²SCAN-D4": -109.3, "LC-ωPBE-D3(BJ)": -111.0, "ωB97M-V in C-PCM": -119.8}, "energy_without_thermal_terms_by_ωB97M-V_kJ_per_mol": -194.5, "centre": "Si2", "centre's_charge": 1.85, "centre's_neighbours": [{"atoms": "Si2–O5", "group": "O(Si), which leaves", "length_ang": 1.714, "bond_order": 0.59, "charge": -1.04, "hydrogen_bonds_accepted": 0}, {"atoms": "Si2–N1", "group": "NH₃", "length_ang": 1.945, "bond_order": 0.45, "charge": -0.75, "hydrogen_bonds_accepted": 0, "angle_from_the_leaving_atom": 89}, {"atoms": "Si2–N3", "group": "NH₃", "length_ang": 1.946, "bond_order": 0.45, "charge": -0.75, "hydrogen_bonds_accepted": 0, "angle_from_the_leaving_atom": 89}, {"atoms": "Si2–O4", "group": "OH₂", "length_ang": 1.821, "bond_order": 0.45, "charge": -0.72, "hydrogen_bonds_accepted": 0, "angle_from_the_leaving_atom": 88}, {"atoms": "Si2–F7", "group": "F", "length_ang": 1.701, "bond_order": 0.51, "charge": -0.63, "hydrogen_bonds_accepted": 0, "angle_from_the_leaving_atom": 93}, {"atoms": "Si2–O10", "group": "OH", "length_ang": 1.734, "bond_order": 0.6, "charge": -0.9, "hydrogen_bonds_accepted": 1, "angle_from_the_leaving_atom": 175}], "imaginary_modes_counted_as_real_per_cm": ["34i"]}, {"point": "saddle 4", "what": "Between the two ends of its descents, H20 moves from O11 to O8 and H27 moves from O10 to O11.", "unstable_mode_per_cm": "433i", "that_mode_mostly_changes": ["O8–H20", "O11–H20"], "free_energy_at_25_C_kJ_per_mol": {"ωB97M-V": -82.9, "PBE0-D3(BJ)": -78.7, "r²SCAN-D4": -92.2, "LC-ωPBE-D3(BJ)": -84.6, "ωB97M-V in C-PCM": -88.9}, "energy_without_thermal_terms_by_ωB97M-V_kJ_per_mol": -171.9, "note": "By ωB97M-V, with the thermal terms, it lies under a neighbouring minimum, and so is no barrier from that side.", "centre": "Si2", "centre's_charge": 1.83, "centre's_neighbours": [{"atoms": "Si2–O5", "group": "O(Si), which leaves", "length_ang": 1.757, "bond_order": 0.55, "charge": -1.0, "hydrogen_bonds_accepted": 1}, {"atoms": "Si2–N1", "group": "NH₃", "length_ang": 1.989, "bond_order": 0.43, "charge": -0.76, "hydrogen_bonds_accepted": 0, "angle_from_the_leaving_atom": 172}, {"atoms": "Si2–N3", "group": "NH₃", "length_ang": 1.959, "bond_order": 0.45, "charge": -0.75, "hydrogen_bonds_accepted": 0, "angle_from_the_leaving_atom": 88}, {"atoms": "Si2–O4", "group": "OH", "length_ang": 1.728, "bond_order": 0.59, "charge": -0.9, "hydrogen_bonds_accepted": 1, "angle_from_the_leaving_atom": 95}, {"atoms": "Si2–F7", "group": "F", "length_ang": 1.714, "bond_order": 0.49, "charge": -0.63, "hydrogen_bonds_accepted": 0, "angle_from_the_leaving_atom": 90}, {"atoms": "Si2–O10", "group": "OH", "length_ang": 1.757, "bond_order": 0.57, "charge": -0.86, "hydrogen_bonds_accepted": 1, "angle_from_the_leaving_atom": 96}], "other_changing_bonds": [{"atoms": "O8–H20", "length_ang": 1.278, "bond_order": 0.36}, {"atoms": "O10–H27", "length_ang": 1.5, "bond_order": 0.2}, {"atoms": "O11–H20", "length_ang": 1.154, "bond_order": 0.48}, {"atoms": "O11–H27", "length_ang": 1.041, "bond_order": 0.63}]}, {"point": "intermediate 4", "what": "an adduct", "molecules": "Si₂H₁₁N₂O₃F + H₃O⁺ + 2 H₂O", "free_energy_at_25_C_kJ_per_mol": {"ωB97M-V": -81.8, "PBE0-D3(BJ)": -75.5, "r²SCAN-D4": -87.5, "LC-ωPBE-D3(BJ)": -81.7, "ωB97M-V in C-PCM": -87.7}, "energy_without_thermal_terms_by_ωB97M-V_kJ_per_mol": -179.5, "centre": "Si2", "centre's_charge": 1.83, "centre's_neighbours": [{"atoms": "Si2–O5", "group": "O(Si), which leaves", "length_ang": 1.779, "bond_order": 0.52, "charge": -0.97, "hydrogen_bonds_accepted": 1}, {"atoms": "Si2–N1", "group": "NH₃", "length_ang": 1.985, "bond_order": 0.43, "charge": -0.76, "hydrogen_bonds_accepted": 0, "angle_from_the_leaving_atom": 172}, {"atoms": "Si2–N3", "group": "NH₃", "length_ang": 1.962, "bond_order": 0.45, "charge": -0.75, "hydrogen_bonds_accepted": 0, "angle_from_the_leaving_atom": 88}, {"atoms": "Si2–O4", "group": "OH", "length_ang": 1.73, "bond_order": 0.59, "charge": -0.9, "hydrogen_bonds_accepted": 1, "angle_from_the_leaving_atom": 95}, {"atoms": "Si2–F7", "group": "F", "length_ang": 1.714, "bond_order": 0.49, "charge": -0.63, "hydrogen_bonds_accepted": 0, "angle_from_the_leaving_atom": 89}, {"atoms": "Si2–O10", "group": "OH", "length_ang": 1.737, "bond_order": 0.6, "charge": -0.89, "hydrogen_bonds_accepted": 1, "angle_from_the_leaving_atom": 96}]}, {"point": "saddle 5", "what": "Between the two ends of its descents, H21 moves from O8 to O5.", "unstable_mode_per_cm": "510i", "that_mode_mostly_changes": ["O8–H21", "O5–H21"], "free_energy_at_25_C_kJ_per_mol": {"ωB97M-V": -85.2, "PBE0-D3(BJ)": -78.7, "r²SCAN-D4": -89.6, "LC-ωPBE-D3(BJ)": -87.1, "ωB97M-V in C-PCM": -91.1}, "energy_without_thermal_terms_by_ωB97M-V_kJ_per_mol": -167.3, "note": "By ωB97M-V, with the thermal terms, it lies under a neighbouring minimum, and so is no barrier from that side.", "centre": "Si2", "centre's_charge": 1.84, "centre's_neighbours": [{"atoms": "Si2–O5", "group": "OH(Si), which leaves", "length_ang": 1.834, "bond_order": 0.46, "charge": -0.9, "hydrogen_bonds_accepted": 0}, {"atoms": "Si2–N1", "group": "NH₃", "length_ang": 1.964, "bond_order": 0.44, "charge": -0.76, "hydrogen_bonds_accepted": 0, "angle_from_the_leaving_atom": 171}, {"atoms": "Si2–N3", "group": "NH₃", "length_ang": 1.96, "bond_order": 0.45, "charge": -0.76, "hydrogen_bonds_accepted": 0, "angle_from_the_leaving_atom": 88}, {"atoms": "Si2–O4", "group": "OH", "length_ang": 1.704, "bond_order": 0.63, "charge": -0.95, "hydrogen_bonds_accepted": 0, "angle_from_the_leaving_atom": 93}, {"atoms": "Si2–F7", "group": "F", "length_ang": 1.712, "bond_order": 0.49, "charge": -0.63, "hydrogen_bonds_accepted": 0, "angle_from_the_leaving_atom": 87}, {"atoms": "Si2–O10", "group": "OH", "length_ang": 1.729, "bond_order": 0.61, "charge": -0.89, "hydrogen_bonds_accepted": 1, "angle_from_the_leaving_atom": 95}], "other_changing_bonds": [{"atoms": "O5–H21", "length_ang": 1.197, "bond_order": 0.42}, {"atoms": "O8–H21", "length_ang": 1.217, "bond_order": 0.41}]}, {"point": "intermediate 5", "what": "an adduct", "molecules": "Si₂H₁₂N₂O₃F⁺ + 3 H₂O", "free_energy_at_25_C_kJ_per_mol": {"ωB97M-V": -86.6, "PBE0-D3(BJ)": -77.3, "r²SCAN-D4": -86.2, "LC-ωPBE-D3(BJ)": -86.8, "ωB97M-V in C-PCM": -94.7}, "energy_without_thermal_terms_by_ωB97M-V_kJ_per_mol": -170.2, "centre": "Si2", "centre's_charge": 1.84, "centre's_neighbours": [{"atoms": "Si2–O5", "group": "OH(Si), which leaves", "length_ang": 1.878, "bond_order": 0.41, "charge": -0.85, "hydrogen_bonds_accepted": 0}, {"atoms": "Si2–N1", "group": "NH₃", "length_ang": 1.95, "bond_order": 0.45, "charge": -0.76, "hydrogen_bonds_accepted": 0, "angle_from_the_leaving_atom": 171}, {"atoms": "Si2–N3", "group": "NH₃", "length_ang": 1.955, "bond_order": 0.46, "charge": -0.76, "hydrogen_bonds_accepted": 0, "angle_from_the_leaving_atom": 87}, {"atoms": "Si2–O4", "group": "OH", "length_ang": 1.697, "bond_order": 0.64, "charge": -0.94, "hydrogen_bonds_accepted": 0, "angle_from_the_leaving_atom": 92}, {"atoms": "Si2–F7", "group": "F", "length_ang": 1.705, "bond_order": 0.49, "charge": -0.62, "hydrogen_bonds_accepted": 0, "angle_from_the_leaving_atom": 85}, {"atoms": "Si2–O10", "group": "OH", "length_ang": 1.722, "bond_order": 0.62, "charge": -0.89, "hydrogen_bonds_accepted": 1, "angle_from_the_leaving_atom": 94}]}, {"point": "saddle 6", "what": "Between the two ends of its descents, Si2–O5 breaks.", "unstable_mode_per_cm": "72i", "that_mode_mostly_changes": ["Si2–O5"], "free_energy_at_25_C_kJ_per_mol": {"ωB97M-V": -76.3, "PBE0-D3(BJ)": -64.3, "r²SCAN-D4": -74.3, "LC-ωPBE-D3(BJ)": -69.4, "ωB97M-V in C-PCM": -85.2}, "energy_without_thermal_terms_by_ωB97M-V_kJ_per_mol": -161.0, "centre": "Si2", "centre's_charge": 1.9, "centre's_neighbours": [{"atoms": "Si2–O5", "group": "OH(Si), which leaves", "length_ang": 2.794, "bond_order": 0.07, "charge": -0.91, "hydrogen_bonds_accepted": 0}, {"atoms": "Si2–N1", "group": "NH₃", "length_ang": 1.925, "bond_order": 0.47, "charge": -0.76, "hydrogen_bonds_accepted": 0, "angle_from_the_leaving_atom": 89}, {"atoms": "Si2–N3", "group": "NH₃", "length_ang": 1.922, "bond_order": 0.48, "charge": -0.76, "hydrogen_bonds_accepted": 0, "angle_from_the_leaving_atom": 75}, {"atoms": "Si2–O4", "group": "OH", "length_ang": 1.654, "bond_order": 0.71, "charge": -0.93, "hydrogen_bonds_accepted": 0, "angle_from_the_leaving_atom": 169}, {"atoms": "Si2–F7", "group": "F", "length_ang": 1.651, "bond_order": 0.56, "charge": -0.6, "hydrogen_bonds_accepted": 0, "angle_from_the_leaving_atom": 70}, {"atoms": "Si2–O10", "group": "OH", "length_ang": 1.658, "bond_order": 0.73, "charge": -0.9, "hydrogen_bonds_accepted": 1, "angle_from_the_leaving_atom": 77}]}, {"point": "the products' complex", "molecules": "SiH₈N₂O₂F⁺ + SiH₄O + 3 H₂O", "free_energy_at_25_C_kJ_per_mol": {"ωB97M-V": -102.9, "PBE0-D3(BJ)": -97.9, "r²SCAN-D4": -102.2, "LC-ωPBE-D3(BJ)": -99.8, "ωB97M-V in C-PCM": -109.1}, "energy_without_thermal_terms_by_ωB97M-V_kJ_per_mol": -186.1, "centre": "Si2", "centre's_charge": 1.9, "centre's_neighbours": [{"atoms": "Si2–O5", "group": "OH(Si), which leaves", "length_ang": 3.74, "bond_order": 0, "charge": -0.9, "hydrogen_bonds_accepted": 1}, {"atoms": "Si2–N1", "group": "NH₃", "length_ang": 1.943, "bond_order": 0.46, "charge": -0.76, "hydrogen_bonds_accepted": 0}, {"atoms": "Si2–N3", "group": "NH₃", "length_ang": 1.929, "bond_order": 0.48, "charge": -0.77, "hydrogen_bonds_accepted": 0}, {"atoms": "Si2–O4", "group": "OH", "length_ang": 1.651, "bond_order": 0.72, "charge": -0.9, "hydrogen_bonds_accepted": 1}, {"atoms": "Si2–F7", "group": "F", "length_ang": 1.639, "bond_order": 0.58, "charge": -0.6, "hydrogen_bonds_accepted": 0}, {"atoms": "Si2–O10", "group": "OH", "length_ang": 1.633, "bond_order": 0.78, "charge": -0.94, "hydrogen_bonds_accepted": 0}]}], "another_path": {"mechanism": "associative: the centre takes a new group, and the bond breaks afterwards", "points": ["the reactants' complex", {"point": "held point 1", "what": "No lower saddle was found for this part, in which Si2–O10 forms and H25 moves from F7 to N1. In its place this is the structure relaxed with Si2–O10 held apart, from which DFT falls to the bonded side when it's let go.", "force_left_on_that_bond_eV_per_ang": 0.06, "free_energy_at_25_C_kJ_per_mol": {"ωB97M-V": -3.5, "PBE0-D3(BJ)": -2.7, "r²SCAN-D4": -2.6, "LC-ωPBE-D3(BJ)": -3.4, "ωB97M-V in C-PCM": -9.4}, "energy_without_thermal_terms_by_ωB97M-V_kJ_per_mol": -67.2, "centre": "Si2", "centre's_charge": 1.91, "centre's_neighbours": [{"atoms": "Si2–O5", "group": "O(Si), which leaves", "length_ang": 1.598, "bond_order": 0.79, "charge": -1.0, "hydrogen_bonds_accepted": 0}, {"atoms": "Si2–N1", "group": "NH₂", "length_ang": 1.731, "bond_order": 0.74, "charge": -0.97, "hydrogen_bonds_accepted": 1, "angle_from_the_leaving_atom": 112}, {"atoms": "Si2–N3", "group": "NH₃", "length_ang": 1.837, "bond_order": 0.55, "charge": -0.79, "hydrogen_bonds_accepted": 0, "angle_from_the_leaving_atom": 102}, {"atoms": "Si2–O4", "group": "OH", "length_ang": 1.598, "bond_order": 0.87, "charge": -0.92, "hydrogen_bonds_accepted": 0, "angle_from_the_leaving_atom": 114}, {"atoms": "Si2–O10", "group": "OH₂", "length_ang": 3.368, "bond_order": 0, "charge": -0.83, "hydrogen_bonds_accepted": 0, "angle_from_the_leaving_atom": 72}]}, {"point": "intermediate 6", "what": "an adduct", "molecules": "Si₂H₁₂N₂O₃²⁺ + F⁻ + 3 H₂O", "free_energy_at_25_C_kJ_per_mol": {"ωB97M-V": -28.9, "PBE0-D3(BJ)": -29.4, "r²SCAN-D4": -33.6, "LC-ωPBE-D3(BJ)": -34.8, "ωB97M-V in C-PCM": -32.1}, "energy_without_thermal_terms_by_ωB97M-V_kJ_per_mol": -114.3, "centre": "Si2", "centre's_charge": 1.86, "centre's_neighbours": [{"atoms": "Si2–O5", "group": "O(Si), which leaves", "length_ang": 1.618, "bond_order": 0.74, "charge": -1.01, "hydrogen_bonds_accepted": 0}, {"atoms": "Si2–N1", "group": "NH₃", "length_ang": 1.846, "bond_order": 0.56, "charge": -0.81, "hydrogen_bonds_accepted": 0, "angle_from_the_leaving_atom": 113}, {"atoms": "Si2–N3", "group": "NH₃", "length_ang": 1.915, "bond_order": 0.48, "charge": -0.78, "hydrogen_bonds_accepted": 0, "angle_from_the_leaving_atom": 93}, {"atoms": "Si2–O4", "group": "OH", "length_ang": 1.645, "bond_order": 0.78, "charge": -0.89, "hydrogen_bonds_accepted": 0, "angle_from_the_leaving_atom": 126}, {"atoms": "Si2–O10", "group": "OH₂", "length_ang": 1.839, "bond_order": 0.46, "charge": -0.72, "hydrogen_bonds_accepted": 0, "angle_from_the_leaving_atom": 93}]}, {"point": "saddle 7", "what": "Between the two ends of its descents, H26 moves from O10 to O11 and H28 moves from O11 to F7.", "unstable_mode_per_cm": "648i", "that_mode_mostly_changes": ["O11–H26", "O10–H26"], "free_energy_at_25_C_kJ_per_mol": {"ωB97M-V": -30.7, "PBE0-D3(BJ)": -34.3, "r²SCAN-D4": -40.4, "LC-ωPBE-D3(BJ)": -38.9, "ωB97M-V in C-PCM": -31.1}, "energy_without_thermal_terms_by_ωB97M-V_kJ_per_mol": -108.7, "note": "By ωB97M-V, with the thermal terms, it lies under a neighbouring minimum, and so is no barrier from that side.", "centre": "Si2", "centre's_charge": 1.86, "centre's_neighbours": [{"atoms": "Si2–O5", "group": "O(Si), which leaves", "length_ang": 1.627, "bond_order": 0.74, "charge": -1.01, "hydrogen_bonds_accepted": 0}, {"atoms": "Si2–N1", "group": "NH₃", "length_ang": 1.858, "bond_order": 0.55, "charge": -0.8, "hydrogen_bonds_accepted": 0, "angle_from_the_leaving_atom": 114}, {"atoms": "Si2–N3", "group": "NH₃", "length_ang": 1.949, "bond_order": 0.46, "charge": -0.77, "hydrogen_bonds_accepted": 0, "angle_from_the_leaving_atom": 89}, {"atoms": "Si2–O4", "group": "OH", "length_ang": 1.655, "bond_order": 0.75, "charge": -0.88, "hydrogen_bonds_accepted": 1, "angle_from_the_leaving_atom": 128}, {"atoms": "Si2–O10", "group": "OH", "length_ang": 1.768, "bond_order": 0.54, "charge": -0.8, "hydrogen_bonds_accepted": 1, "angle_from_the_leaving_atom": 95}], "other_changing_bonds": [{"atoms": "F7–H28", "length_ang": 1.424, "bond_order": 0.21}, {"atoms": "O10–H26", "length_ang": 1.21, "bond_order": 0.42}, {"atoms": "O11–H26", "length_ang": 1.209, "bond_order": 0.42}, {"atoms": "O11–H28", "length_ang": 1.04, "bond_order": 0.63}]}, {"point": "intermediate 7", "what": "an adduct", "molecules": "Si₂H₁₁N₂O₃⁺ + HF + 3 H₂O", "free_energy_at_25_C_kJ_per_mol": {"ωB97M-V": -86.2, "PBE0-D3(BJ)": -85.1, "r²SCAN-D4": -88.6, "LC-ωPBE-D3(BJ)": -88.9, "ωB97M-V in C-PCM": -91.3}, "energy_without_thermal_terms_by_ωB97M-V_kJ_per_mol": -169.8, "centre": "Si2", "centre's_charge": 1.85, "centre's_neighbours": [{"atoms": "Si2–O5", "group": "O(Si), which leaves", "length_ang": 1.64, "bond_order": 0.68, "charge": -1.02, "hydrogen_bonds_accepted": 0}, {"atoms": "Si2–N1", "group": "NH₃", "length_ang": 1.943, "bond_order": 0.46, "charge": -0.76, "hydrogen_bonds_accepted": 0, "angle_from_the_leaving_atom": 91}, {"atoms": "Si2–N3", "group": "NH₃", "length_ang": 1.957, "bond_order": 0.45, "charge": -0.76, "hydrogen_bonds_accepted": 0, "angle_from_the_leaving_atom": 89}, {"atoms": "Si2–O4", "group": "OH", "length_ang": 1.658, "bond_order": 0.74, "charge": -0.91, "hydrogen_bonds_accepted": 0, "angle_from_the_leaving_atom": 120}, {"atoms": "Si2–O10", "group": "OH", "length_ang": 1.654, "bond_order": 0.73, "charge": -0.9, "hydrogen_bonds_accepted": 1, "angle_from_the_leaving_atom": 117}]}, {"point": "saddle 8", "what": "Between the two ends of its descents, Si2–F7 forms and H29 moves from F7 to O11.", "unstable_mode_per_cm": "167i", "that_mode_mostly_changes": ["Si2–F7", "F7–H29", "O11–H29"], "free_energy_at_25_C_kJ_per_mol": {"ωB97M-V": -47.1, "PBE0-D3(BJ)": -39.2, "r²SCAN-D4": -48.7, "LC-ωPBE-D3(BJ)": -45.7, "ωB97M-V in C-PCM": -46.8}, "energy_without_thermal_terms_by_ωB97M-V_kJ_per_mol": -132.3, "centre": "Si2", "centre's_charge": 1.84, "centre's_neighbours": [{"atoms": "Si2–O5", "group": "O(Si), which leaves", "length_ang": 1.677, "bond_order": 0.66, "charge": -1.02, "hydrogen_bonds_accepted": 0}, {"atoms": "Si2–N1", "group": "NH₃", "length_ang": 1.94, "bond_order": 0.47, "charge": -0.76, "hydrogen_bonds_accepted": 0, "angle_from_the_leaving_atom": 89}, {"atoms": "Si2–N3", "group": "NH₃", "length_ang": 1.928, "bond_order": 0.47, "charge": -0.75, "hydrogen_bonds_accepted": 0, "angle_from_the_leaving_atom": 89}, {"atoms": "Si2–O4", "group": "OH", "length_ang": 1.673, "bond_order": 0.68, "charge": -0.94, "hydrogen_bonds_accepted": 0, "angle_from_the_leaving_atom": 102}, {"atoms": "Si2–F7", "group": "F", "length_ang": 2.417, "bond_order": 0.14, "charge": -0.6, "hydrogen_bonds_accepted": 1, "angle_from_the_leaving_atom": 77}, {"atoms": "Si2–O10", "group": "OH", "length_ang": 1.695, "bond_order": 0.67, "charge": -0.87, "hydrogen_bonds_accepted": 1, "angle_from_the_leaving_atom": 157}], "other_changing_bonds": [{"atoms": "F7–H29", "length_ang": 1.181, "bond_order": 0.37}, {"atoms": "O11–H29", "length_ang": 1.168, "bond_order": 0.46}]}, "intermediate 4", "saddle 5", "intermediate 5", "saddle 6", "the products' complex"]}, "net_reaction": {"about": "That bond's reaction with the neutral reagent, between separate molecules in the continuum with no explicit water, each at 1 mol/L but for water, which is pure. Against eight measured equilibria, ωB97M-V's net reactions are 28 kJ/mol (109%) too favourable for the four in which HF replaces a borate's OH, and 6 (47%) off on average for the rest. Against the NBS tables (Wagman et al., J. Phys. Chem. Ref. Data 11, Suppl. 2, 1982), ωB97M-V in SMD hydrates a lone HF 14 kJ/mol (43%) too weakly, and a water 4 kJ/mol (16%) too strongly, which by itself makes the side with HF too high.", "smiles": "F + N[Si](N)(O)O[SiH3] >> N[Si](N)(O)F + O[SiH3]", "free_energy_at_25_C_kJ_per_mol": {"ωB97M-V": -36.8, "PBE0-D3(BJ)": -34.5, "r²SCAN-D4": -38.9, "LC-ωPBE-D3(BJ)": -34.2, "CCSD(T)": -34.3, "ωB97M-V in C-PCM": -33.5}, "energy_without_thermal_terms_by_ωB97M-V_kJ_per_mol": -30.0}, "other_saddles_or_held_points": {"about": "These are the structures' own B3LYP-D4 energies, with no thermal terms, above the reactants' complex. None is on the paths above.", "list": [{"between": ["the reactants' complex", "intermediate 2"], "is_a_saddle": true, "energy_kJ_per_mol": 26.8, "changing_bonds_ang": ["Si–F 2.40", "F–H 1.14", "O–H 1.21"]}]}, "starts_in_the_search": 9988, "series": ["Si–OSiH₃, with OH or NH₂ on the centre, in which what changes is the number of NH₂ groups on the centre", "Si(NH₂)₂(OH)–OSiH₃ with each etchant"], "structures_ang": {"the separate cluster": ["N 0.724 0.107 1.628", "Si -0.572 0.125 0.525", "N -0.948 1.754 0.217", "O -1.983 -0.631 0.955", "O -0.111 -0.798 -0.753", "Si 1.092 -1.103 -1.828", "H 1.263 -0.742 1.788", "H 0.705 0.691 2.461", "H -1.824 2.013 -0.232", "H -0.217 2.435 0.027", "H -2.483 -0.242 1.688", "H 0.589 -2.088 -2.815", "H 2.276 -1.665 -1.131", "H 1.488 0.143 -2.530"], "the reactants' complex": ["N 0.289 -1.853 0.098", "Si 1.085 -0.527 0.819", "N -0.250 0.417 1.633", "O 1.806 0.429 -0.253", "O 2.086 -0.862 2.028", "Si 3.490 -1.318 2.770", "F -0.953 -0.267 -3.515", "O -1.363 2.210 -0.211", "O -3.458 0.473 -0.410", "O 0.416 1.580 -2.191", "O -1.881 -1.313 -1.615", "H -0.142 -2.534 0.728", "H 0.831 -2.363 -0.605", "H -0.998 -0.182 2.009", "H -0.708 1.102 0.975", "H 1.316 0.835 -1.025", "H 4.627 -0.602 2.147", "H 3.380 -0.961 4.201", "H 3.663 -2.780 2.618", "H -1.392 -0.756 -2.641", "H 0.101 0.970 2.427", "H -0.750 2.139 -0.983", "H -2.809 1.215 -0.356", "H -4.173 0.795 -0.980", "H -1.404 3.149 0.024", "H -0.043 0.936 -2.787", "H 0.879 2.209 -2.765", "H -2.509 -0.674 -1.169", "H -1.136 -1.465 -0.970"], "saddle 1": ["N -2.227 -0.782 0.634", "Si -0.927 0.458 0.126", "N -0.549 -0.250 -1.390", "O 0.081 0.231 1.382", "O -1.867 1.774 0.263", "Si -1.863 3.416 0.086", "F 0.584 1.977 -0.598", "O 1.175 -2.424 -0.824", "O 2.563 -0.789 0.794", "O 2.855 1.391 -0.598", "O -0.993 -3.368 0.644", "H -3.042 -0.796 0.009", "H -2.590 -0.576 1.572", "H -1.297 -0.764 -1.858", "H -0.062 0.333 -2.068", "H 1.003 -0.093 1.244", "H -1.623 3.794 -1.325", "H -3.213 3.877 0.489", "H -0.853 4.044 0.967", "H 1.712 1.721 -0.595", "H 1.520 -2.862 -1.617", "H 0.615 -1.666 -1.145", "H -1.839 -1.753 0.668", "H 2.230 -1.522 0.213", "H 3.192 -1.177 1.422", "H 2.892 0.547 -0.046", "H 3.392 2.057 -0.136", "H -0.705 -3.630 1.532", "H -0.163 -3.168 0.154"], "intermediate 1": ["N -1.534 0.238 0.844", "Si -0.144 1.042 0.113", "N -1.288 1.585 -1.395", "O 0.747 0.192 -1.014", "O 0.167 2.649 0.358", "Si 1.077 3.526 1.418", "F 0.855 0.548 1.417", "O -1.605 -2.191 -0.097", "O 0.406 -3.317 1.055", "O -0.621 -1.717 -2.460", "O 2.405 -1.530 0.420", "H -1.455 0.107 1.854", "H -2.460 0.623 0.649", "H -0.733 2.064 -2.112", "H -2.025 2.240 -1.116", "H 1.448 -0.382 -0.633", "H 0.624 3.309 2.814", "H 2.513 3.173 1.306", "H 0.897 4.954 1.064", "H -0.832 -2.684 0.361", "H -1.324 -2.085 -1.068", "H 1.191 -2.766 0.817", "H -1.603 -1.193 0.306", "H 0.604 -4.209 0.730", "H -1.749 0.797 -1.864", "H -1.217 -1.322 -3.115", "H -0.074 -0.971 -2.114", "H 3.335 -1.776 0.294", "H 2.394 -0.908 1.168"], "saddle 2": ["N -2.685 -1.187 0.374", "Si -1.194 0.053 0.030", "N -0.675 -0.959 -1.310", "O -0.676 -0.313 1.558", "O -2.327 1.245 -0.186", "Si -2.294 2.847 -0.568", "F 0.120 1.146 -0.267", "O 1.162 -2.592 -0.354", "O 2.926 -1.072 0.324", "O 2.528 0.834 -1.504", "O 1.897 0.315 2.433", "H -3.359 -1.229 -0.396", "H -3.210 -0.889 1.202", "H -1.379 -1.542 -1.765", "H -0.152 -0.470 -2.038", "H 0.202 0.028 1.832", "H -1.663 3.069 -1.892", "H -3.701 3.310 -0.619", "H -1.564 3.629 0.459", "H 1.655 1.074 -1.128", "H 1.484 -3.173 -1.064", "H 0.412 -1.981 -0.763", "H -2.375 -2.147 0.557", "H 2.022 -1.890 -0.025", "H 2.615 -0.614 1.148", "H 2.910 -0.358 -0.375", "H 3.067 1.637 -1.435", "H 2.061 -0.012 3.332", "H 2.193 1.240 2.443"], "intermediate 2": ["N 1.551 0.912 -1.231", "Si 1.136 1.042 0.645", "N 0.848 1.272 2.543", "O 1.292 -0.570 0.909", "O -0.303 1.731 0.333", "Si -1.709 2.280 -0.298", "F 2.434 2.024 0.801", "O -0.308 -1.048 -2.338", "O 1.698 -2.346 -1.044", "O -1.134 -1.621 1.815", "O -2.379 -1.335 -0.616", "H 2.483 0.523 -1.411", "H 1.534 1.832 -1.683", "H 0.693 2.255 2.792", "H 1.639 0.944 3.107", "H 1.490 -1.220 0.177", "H -1.715 3.761 -0.220", "H -2.842 1.738 0.487", "H -1.833 1.862 -1.714", "H -1.062 -2.532 2.140", "H -1.110 -1.157 -1.760", "H -0.616 -1.154 -3.251", "H 0.874 0.313 -1.738", "H 0.958 -2.049 -1.628", "H 1.451 -3.234 -0.744", "H -1.972 -1.488 0.273", "H -0.217 -1.358 1.580", "H -2.904 -2.130 -0.793", "H 0.023 0.756 2.867"], "saddle 3": ["N 0.724 0.824 0.523", "Si -0.581 -0.564 0.729", "N -2.179 -1.592 0.981", "O -0.831 -0.716 -0.899", "O 0.484 -1.745 1.180", "Si 1.220 -2.373 2.505", "F -0.959 0.160 2.180", "O 0.524 0.769 -2.787", "O -0.948 2.808 -1.652", "O -2.361 1.364 0.220", "O 2.866 0.283 -1.464", "H 1.169 1.046 1.419", "H 1.484 0.579 -0.134", "H -2.291 -1.933 1.941", "H -2.210 -2.407 0.360", "H -0.335 -0.182 -1.559", "H 2.039 -1.338 3.186", "H 2.097 -3.481 2.060", "H 0.211 -2.895 3.461", "H -1.415 3.337 -2.315", "H 0.482 0.468 -3.707", "H 1.453 0.628 -2.486", "H -3.007 -1.027 0.767", "H -0.425 2.147 -2.161", "H 0.313 1.700 0.183", "H -2.445 1.944 0.991", "H -1.948 1.928 -0.478", "H 3.629 0.881 -1.498", "H 3.240 -0.609 -1.545"], "intermediate 3": ["N -1.623 -1.697 -0.352", "Si -0.208 -0.406 -0.691", "N 1.242 0.862 -0.973", "O -0.332 0.135 1.044", "O 0.939 -1.571 -0.177", "Si 1.816 -2.746 -0.892", "F -0.124 -0.902 -2.315", "O -1.063 2.458 1.902", "O -1.220 3.473 -0.596", "O -1.379 0.816 -1.067", "O 1.377 -0.732 2.833", "H -1.657 -2.424 -1.074", "H -1.491 -2.179 0.542", "H 1.691 0.713 -1.882", "H 0.931 1.837 -0.958", "H 0.348 -0.204 1.706", "H 2.732 -2.200 -1.929", "H 2.635 -3.409 0.155", "H 0.949 -3.772 -1.530", "H -1.193 2.984 1.071", "H -1.929 2.443 2.339", "H -0.668 1.047 1.347", "H 1.978 0.770 -0.266", "H -2.044 3.903 -0.867", "H -2.551 -1.264 -0.325", "H -1.317 2.520 -0.860", "H -1.739 0.719 -1.959", "H 1.756 -0.013 3.364", "H 2.141 -1.161 2.414"], "saddle 4": ["N 0.638 2.187 -1.673", "Si -0.135 0.898 -0.371", "N -1.520 0.563 -1.714", "O 0.756 -0.385 -1.112", "O -1.023 -0.146 0.729", "Si -2.250 0.241 1.756", "F -1.037 2.250 0.169", "O 0.408 -2.239 1.537", "O 0.449 -3.066 -1.026", "O 1.181 1.242 0.741", "O 2.256 -0.724 1.930", "H 1.377 2.734 -1.222", "H -0.040 2.865 -2.034", "H -2.340 1.165 -1.589", "H -1.852 -0.403 -1.635", "H 1.708 -0.343 -0.945", "H -3.432 0.769 1.030", "H -2.643 -1.017 2.442", "H -1.838 1.223 2.790", "H 1.447 -1.528 1.756", "H -0.219 -1.512 1.249", "H 0.541 -2.750 0.695", "H -1.214 0.679 -2.685", "H 0.527 -2.086 -1.170", "H 1.069 1.728 -2.482", "H 1.001 1.967 1.357", "H 1.874 0.118 1.453", "H 1.238 -3.450 -1.438", "H 3.069 -0.981 1.462"], "intermediate 4": ["N 0.565 2.221 -1.728", "Si -0.098 0.913 -0.390", "N -1.539 0.522 -1.663", "O 0.772 -0.358 -1.175", "O -0.928 -0.153 0.767", "Si -2.139 0.240 1.822", "F -1.029 2.232 0.187", "O 0.389 -2.241 1.363", "O 0.346 -2.994 -1.092", "O 1.247 1.273 0.648", "O 2.511 -0.857 1.701", "H 1.217 2.871 -1.278", "H -0.167 2.798 -2.153", "H -2.360 1.119 -1.523", "H -1.856 -0.445 -1.545", "H 1.715 -0.362 -0.959", "H -3.346 0.723 1.109", "H -2.481 -1.012 2.543", "H -1.715 1.253 2.819", "H 1.305 -1.811 1.554", "H -0.197 -1.412 1.146", "H 0.451 -2.713 0.459", "H -1.270 0.615 -2.647", "H 0.476 -2.025 -1.289", "H 1.079 1.774 -2.493", "H 1.076 1.977 1.289", "H 2.101 -0.005 1.377", "H 1.114 -3.446 -1.474", "H 2.762 -0.698 2.624"], "saddle 5": ["N -0.034 2.333 -1.867", "Si -0.396 0.820 -0.669", "N -1.183 -0.050 -2.238", "O 1.065 0.054 -1.096", "O -0.983 -0.608 0.320", "Si -2.350 -0.651 1.289", "F -1.930 1.526 -0.393", "O 0.341 -2.626 0.333", "O 2.608 -1.952 1.374", "O 0.299 1.648 0.680", "O 2.110 0.522 2.306", "H 0.427 3.083 -1.344", "H -0.876 2.744 -2.284", "H -2.071 0.375 -2.523", "H -1.381 -1.036 -2.046", "H 1.749 0.084 -0.414", "H -3.582 -0.638 0.470", "H -2.262 -1.933 2.026", "H -2.348 0.475 2.247", "H 1.251 -2.406 0.737", "H -0.309 -1.597 0.300", "H 0.503 -2.921 -0.578", "H -0.566 -0.038 -3.057", "H 2.865 -2.502 2.129", "H 0.597 2.088 -2.637", "H -0.328 2.179 1.190", "H 1.437 0.961 1.716", "H 2.462 -1.037 1.743", "H 2.885 1.103 2.284"], "intermediate 5": ["N 0.030 2.312 -1.889", "Si -0.384 0.825 -0.698", "N -1.184 -0.044 -2.255", "O 1.041 -0.013 -1.084", "O -1.044 -0.609 0.320", "Si -2.441 -0.605 1.276", "F -1.907 1.538 -0.423", "O 0.289 -2.702 0.455", "O 2.645 -1.955 1.424", "O 0.307 1.618 0.665", "O 2.197 0.580 2.270", "H 0.527 3.043 -1.371", "H -0.798 2.757 -2.299", "H -2.050 0.410 -2.563", "H -1.423 -1.019 -2.054", "H 1.728 0.016 -0.405", "H -3.642 -0.564 0.418", "H -2.386 -1.882 2.021", "H -2.402 0.539 2.208", "H 1.195 -2.469 0.816", "H -0.448 -1.493 0.348", "H 0.443 -3.065 -0.431", "H -0.553 -0.069 -3.063", "H 2.934 -2.470 2.192", "H 0.643 2.041 -2.665", "H -0.307 2.169 1.170", "H 1.501 0.987 1.689", "H 2.515 -1.028 1.759", "H 2.975 1.150 2.170"], "saddle 6": ["N -2.385 -0.464 -0.427", "Si -1.258 1.094 -0.354", "N 0.077 2.387 0.136", "O -2.246 2.109 -1.209", "O 0.410 -0.249 1.441", "Si -0.054 -0.487 3.009", "F -1.830 1.280 1.183", "O 2.455 0.694 -1.189", "O 0.206 -2.424 -1.639", "O -0.204 0.293 -1.352", "O 2.187 -1.746 0.087", "H -2.011 -1.239 0.133", "H -2.486 -0.823 -1.382", "H 0.612 2.751 -0.659", "H 0.752 1.965 0.786", "H -2.101 2.169 -2.164", "H -0.148 0.829 3.684", "H -1.375 -1.161 3.074", "H 0.948 -1.331 3.709", "H 2.942 0.652 -2.025", "H 1.086 -0.845 1.026", "H 0.442 -2.635 -2.555", "H -0.337 3.194 0.613", "H -0.027 -1.466 -1.645", "H -3.329 -0.275 -0.073", "H 0.760 0.533 -1.365", "H 2.598 -0.179 -0.760", "H 2.743 -2.440 0.472", "H 1.574 -2.186 -0.554"], "the products' complex": ["N 1.862 2.080 -0.386", "Si 1.035 0.886 0.904", "N 0.280 -0.182 2.322", "O -0.494 1.290 0.429", "O -1.917 -0.701 -0.757", "Si -1.433 -0.914 -2.332", "F 1.751 1.792 2.067", "O -1.233 -2.489 1.206", "O 1.432 -2.930 0.836", "O 1.867 -0.349 0.234", "O -0.939 3.097 -1.484", "H 2.884 2.053 -0.306", "H 1.586 3.061 -0.269", "H 1.004 -0.596 2.919", "H -0.312 -0.966 1.995", "H -0.643 1.989 -0.267", "H -0.017 -1.354 -2.398", "H -2.313 -1.959 -2.898", "H -1.577 0.353 -3.094", "H -1.942 -3.051 1.551", "H -1.481 0.039 -0.262", "H -1.621 -1.967 0.466", "H -0.308 0.388 2.939", "H 1.624 -3.483 0.063", "H 1.641 1.825 -1.354", "H 1.718 -1.298 0.494", "H -1.235 2.633 -2.284", "H 0.449 -2.942 0.928", "H -1.669 3.698 -1.263"], "held point 1": ["N -0.508 0.579 -1.129", "Si -0.405 -1.111 -0.768", "N -1.375 -1.866 -2.135", "O 1.038 -1.793 -0.835", "O -1.263 -1.506 0.521", "Si -1.386 -1.962 2.111", "F -2.657 1.610 -0.354", "O 3.181 -0.423 -1.282", "O -1.464 2.130 2.121", "O 0.866 0.563 1.863", "O 2.698 1.885 0.120", "H -0.371 0.811 -2.119", "H 0.159 1.145 -0.595", "H -0.992 -1.653 -3.068", "H -1.394 -2.894 -2.061", "H 1.883 -1.264 -1.037", "H -2.424 -3.014 2.178", "H -0.089 -2.496 2.579", "H -1.797 -0.794 2.917", "H -1.966 2.025 1.288", "H 3.054 0.450 -0.835", "H 3.309 -0.217 -2.221", "H -2.359 -1.559 -2.144", "H -1.296 3.082 2.192", "H -1.800 1.172 -0.714", "H 1.501 1.066 1.317", "H 0.082 1.148 1.947", "H 3.476 2.284 0.541", "H 2.300 2.602 -0.400"], "intermediate 6": ["N -1.161 -0.475 0.692", "Si 0.062 -0.053 -0.625", "N -0.908 -1.183 -1.829", "O 1.357 -1.028 -0.907", "O -0.319 1.296 -1.434", "Si -0.002 2.780 -2.072", "F -0.028 -2.469 1.921", "O 0.054 3.041 1.658", "O -0.618 -3.698 -0.349", "O 1.021 0.857 0.652", "O 1.793 -0.740 2.492", "H -1.300 0.293 1.358", "H -0.779 -1.305 1.264", "H -0.457 -1.206 -2.750", "H -1.878 -0.889 -1.990", "H 2.194 -0.818 -0.466", "H -1.087 3.702 -1.664", "H 1.302 3.280 -1.577", "H 0.033 2.662 -3.547", "H -0.382 -3.338 0.545", "H 0.518 3.841 1.364", "H -0.879 3.195 1.437", "H -0.923 -2.160 -1.474", "H -1.410 -4.237 -0.203", "H -2.093 -0.748 0.360", "H 1.400 0.281 1.422", "H 0.643 1.717 1.039", "H 1.163 -1.507 2.338", "H 2.684 -1.092 2.346"], "saddle 7": ["N -1.229 -1.008 0.043", "Si 0.091 0.052 -0.723", "N -0.302 -0.788 -2.438", "O 1.600 -0.607 -0.893", "O -0.459 1.460 -1.325", "Si -0.466 3.104 -1.412", "F 0.001 -2.735 1.675", "O 1.503 -3.520 -0.398", "O -1.303 2.382 1.859", "O 0.484 0.699 0.875", "O 1.221 -0.821 2.602", "H -1.840 -0.444 0.649", "H -0.795 -1.738 0.684", "H -1.263 -0.624 -2.757", "H -0.149 -1.804 -2.449", "H 2.248 -0.384 -0.206", "H 0.039 3.501 -2.747", "H -1.858 3.579 -1.243", "H 0.402 3.686 -0.362", "H -0.164 1.347 1.278", "H 0.957 -3.320 0.400", "H 1.692 -2.635 -0.756", "H 0.310 -0.400 -3.164", "H -0.925 3.210 2.196", "H -1.848 -1.512 -0.601", "H 0.895 -0.024 1.754", "H -1.786 2.004 2.611", "H 0.763 -1.700 2.288", "H 2.181 -0.961 2.562"], "intermediate 7": ["N -0.517 -1.329 1.482", "Si 0.949 -0.134 1.035", "N 2.435 1.067 0.608", "O 1.720 -0.718 2.381", "O 1.152 -0.867 -0.419", "Si 1.383 -2.109 -1.456", "F -2.663 -0.880 -0.526", "O -2.684 1.063 1.456", "O -0.253 2.227 -1.493", "O -0.016 1.208 1.076", "O -1.753 0.244 -2.421", "H -1.274 -1.299 0.783", "H -0.204 -2.303 1.542", "H 2.240 1.587 -0.254", "H 2.614 1.768 1.335", "H 2.601 -0.389 2.611", "H 0.711 -1.783 -2.736", "H 2.834 -2.304 -1.692", "H 0.804 -3.358 -0.898", "H -0.684 3.095 -1.523", "H -2.904 0.445 0.731", "H -3.107 1.901 1.213", "H 3.317 0.568 0.449", "H -1.177 1.006 -2.111", "H -0.941 -1.112 2.390", "H -0.987 1.143 1.280", "H -0.173 2.004 -0.537", "H -1.177 -0.339 -2.941", "H -2.247 -0.402 -1.366"], "saddle 8": ["N -0.680 -1.112 2.513", "Si 0.461 -0.033 1.373", "N 1.292 0.937 -0.071", "O 1.555 0.405 2.561", "O 1.140 -1.443 0.770", "Si 0.915 -2.653 -0.310", "F -1.226 -0.806 -0.176", "O 0.705 0.443 -3.099", "O -1.480 2.878 -0.575", "O -0.633 1.259 1.461", "O -1.687 0.652 -1.959", "H -1.477 -1.483 1.985", "H -0.166 -1.918 2.882", "H 0.918 0.735 -1.008", "H 1.231 1.951 0.055", "H 2.301 -0.200 2.678", "H 0.794 -2.156 -1.702", "H 2.128 -3.509 -0.235", "H -0.259 -3.494 0.028", "H -2.308 3.319 -0.328", "H 0.922 -0.473 -3.337", "H 0.937 0.974 -3.877", "H 2.288 0.702 -0.114", "H -1.682 1.564 -1.532", "H -1.059 -0.613 3.325", "H -1.398 1.172 2.046", "H -1.192 2.382 0.231", "H -0.857 0.607 -2.512", "H -1.484 -0.084 -1.075"]}, "run_times": ["search by a learned potential (OrbMol-v2) plus a model of solvation (29 atoms): 1,311 s on 32 vCPUs (AMD EPYC).", "convergence of saddles, with the descents to their ends, by B3LYP-D4 in C-PCM water, in PySCF, 10 runs (29 atoms): 247 to 1,206 s each on 8 vCPUs (AMD EPYC, Intel Xeon).", "relaxation of the lowest candidates by B3LYP-D4 in C-PCM water, in PySCF, 9 runs (29 atoms): 400 to 931 s each on 8 vCPUs (AMD EPYC, Intel Xeon).", "vibrations by B3LYP-D4 in C-PCM water, in PySCF, 19 runs (14 to 29 atoms): 98 to 1,184 s each on 16 vCPUs (AMD EPYC, Intel Xeon).", "search by a learned potential (OrbMol-v2) plus a model of solvation, 2 runs (14 to 15 atoms): 141 to 392 s each on 16 vCPUs (AMD EPYC).", "relaxation of the lowest candidates by B3LYP-D4 in C-PCM water, in PySCF, 5 runs (2 to 15 atoms): 12 to 174 s each on 4 vCPUs (AMD EPYC, Intel Xeon).", "vibrations by B3LYP-D4 in C-PCM water, in PySCF, 4 runs (2 to 15 atoms): 7 to 311 s each on 4 vCPUs (AMD EPYC).", "search by a learned potential (OrbMol-v2) plus a model of solvation, 3 runs (2 to 10 atoms): 11 to 41 s each on 4 vCPUs (AMD EPYC).", "def2-TZVPD single points in PySCF, in four functionals in SMD water, and in ωB97M-V also in C-PCM and a vacuum, 23 runs (2 to 29 atoms): 11 to 1,198 s each on 4 vCPUs (AMD EPYC, Intel Xeon)."]}